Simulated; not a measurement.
{"material": "amorphous As₄₇Ge₁₃Se₄₀", "family": "selector and phase-change alloys", "design": {"base": "As", "second": "Ge", "second_percent": 13, "third": "Se", "third_percent": 40, "fourth": null, "fourth_percent": 0}, "nominal_atomic_percent": {"As": 47.0, "Ge": 13.0, "Se": 40.0}, "method": "One cell of this glass, which learned potentials quenched from the melt and DFT then relaxed. One cell's values scatter about the glass's. The melts were cooled under a load, which was chosen to bring six trial glasses near their measured densities. So fast a quench leaves more disorder than a real glass has, and the composition may really crystallise or unmix. VASP then calculated the cells in r²SCAN+rVV10 at one k-point, without spin. A learned potential proposes how the ions follow a strain or a field, and directions in which it slides are pinned. That can leave one cell's modulus a fifth too high. The moduli are Voigt's averages, an upper bound. Neighbours are counted within 0.4 Å of the sum of their covalent radii but not across four-membered rings, and their means are over the atoms. The mean bond length averages each kind of bond's median. The formation energy is from the elements' crystals and molecules, with no correction. The electrons' responses are plain r²SCAN's. The spectrum is of independent electrons on a finer mesh, with the empty bands raised by HSE06's shift. Tauc's line is fitted where α is 100,000 to 400,000 per cm. The index is at 1550 nm, from that spectrum alone. The index leaves out the defects' absorption, below the Tauc gap or under 0.25 eV in r²SCAN. A nearly gapless cell's index can be a fifth from the others'.", "check_against_measurements": {"summary": "Against measurements on chalcogenide films and glasses, this method's mean error, and its root-mean-square error in a change, were: density 3% low and 4% (32 cases, and 1 with no value); Young's modulus 14% low and 20% (32 cases); index 7% high and 11% (18 cases); dielectric constant κ 4% high and 24% (8 cases, and 2 with no value); Tauc gap 22% low and 29% (27 cases). Over amorphous materials of all sorts, they were 1% high and 2% for 50 bond lengths, and 1% high and 13% for 53 coordination numbers. Between like materials the Tauc gap did no better than predicting no change. There were too few cases to judge dielectric constant κ. No formation energy or thermal conductivity was compared.", "properties": {"density": {"bar": "met", "least_change_taken_as_resolved": "10%"}, "Young's modulus": {"bar": "missed, with an error in a change of 20%, against a bar of 13% and 44% for predicting no change", "least_change_taken_as_resolved": "22%"}, "refractive index": {"bar": "missed, with an error in a change of 11%, against a bar of 3.5% and 22% for predicting no change", "least_change_taken_as_resolved": "13%"}, "mean bond length": {"bar": "missed, with an error in a change of 2.7% among films, against a bar of 2% and 22% for predicting no change", "least_change_taken_as_resolved": "4%"}, "mean coordination number": {"bar": "missed, with an error in a change of 13% (15% among films), against a bar of 10% and 69% for predicting no change", "least_change_taken_as_resolved": "17%"}}, "failed": {"Tauc gap, between like materials": "an error in a change of 29%, against a bar of 9% and 24% for predicting no change"}}, "atoms_in_the_cell": {"As": 46, "Ge": 13, "Se": 39}, "density_g_per_cm3": 4.587, "youngs_modulus_gpa": 21.625, "mean_coordination": 2.735, "mean_bond_length_angstrom": 2.446, "formation_energy_ev_per_atom": -0.029, "static_dielectric_constant": 14.028, "refractive_index": 3.239, "tauc_gap_ev": 1.098, "bulk_modulus_gpa": 18.127, "shear_modulus_gpa": 8.31, "electronic_dielectric_constant": 9.965, "hse06_gap_between_levels_at_gamma_ev": 0.93, "failures": [], "structure_from_the_learned_potential": {"cubic_cell_side_angstrom": 13.889, "positions_angstrom": {"As": [[7.919, 11.93, 13.432], [2.629, 4.009, 10.385], [2.204, 12.417, 6.265], [7.659, 0.124, 11.979], [11.059, 1.031, 12.575], [5.338, 9.53, 0.15], [12.079, 4.5, 5.124], [6.111, 0.537, 2.53], [6.458, 2.94, 2.951], [9.791, 12.326, 7.458], [1.42, 1.091, 13.789], [3.248, 3.238, 8.136], [1.236, 12.277, 9.594], [9.141, 8.942, 6.133], [13.136, 7.836, 12.35], [13.437, 13.102, 11.14], [2.856, 11.152, 11.165], [13.299, 8.475, 8.649], [12.608, 0.627, 8.522], [8.829, 1.752, 13.47], [7.224, 10.613, 9.327], [13.297, 1.811, 1.173], [4.504, 5.455, 1.705], [7.326, 5.979, 3.97], [10.798, 5.702, 3.311], [5.017, 5.114, 4.141], [13.359, 2.992, 8.752], [1.113, 3.487, 6.927], [4.392, 0.693, 9.862], [6.866, 9.644, 3.441], [12.037, 11.11, 10.887], [9.259, 10.28, 3.967], [3.124, 3.441, 2.029], [7.81, 10.91, 6.848], [0.45, 2.218, 3.403], [13.13, 10.28, 5.513], [0.938, 2.227, 10.595], [2.089, 0.633, 9.039], [1.433, 6.106, 9.814], [0.066, 9.519, 10.763], [6.97, 7.985, 5.357], [8.889, 2.509, 3.419], [9.883, 13.397, 11.014], [13.09, 5.813, 10.912], [11.995, 2.239, 4.238], [0.694, 5.86, 7.447]], "Ge": [[5.662, 1.164, 6.182], [10.264, 1.15, 9.266], [3.809, 0.303, 3.355], [6.128, 8.374, 9.151], [11.144, 13.011, 0.213], [12.406, 0.502, 6.012], [2.967, 6.661, 6.966], [4.646, 9.271, 5.621], [8.321, 4.088, 5.291], [7.093, 5.888, 10.713], [1.638, 9.495, 0.559], [8.626, 3.473, 11.715], [12.456, 8.376, 2.784]], "Se": [[10.217, 4.671, 6.626], [6.265, 4.028, 0.862], [3.656, 12.027, 4.37], [0.395, 13.277, 4.929], [0.056, 10.137, 2.233], [10.778, 12.751, 5.295], [8.742, 0.604, 7.567], [8.955, 9.668, 10.433], [5.278, 13.417, 7.892], [12.033, 10.274, 7.697], [5.805, 11.834, 0.704], [8.897, 5.798, 12.251], [5.384, 7.42, 11.224], [2.57, 3.186, 13.622], [4.604, 5.156, 7.641], [3.446, 7.228, 4.647], [6.91, 3.078, 6.981], [10.19, 8.9, 2.244], [12.508, 6.272, 1.71], [2.491, 13.537, 1.495], [6.404, 3.628, 10.833], [12.835, 7.896, 5.079], [1.206, 4.497, 3.015], [11.405, 10.808, 13.206], [3.637, 9.356, 1.832], [10.213, 3.418, 9.935], [1.526, 10.05, 6.281], [11.603, 6.922, 9.401], [9.921, 4.014, 1.855], [3.579, 1.811, 5.204], [7.082, 13.869, 4.634], [7.006, 8.332, 1.442], [7.66, 6.627, 8.504], [4.476, 12.923, 11.553], [9.112, 12.803, 1.446], [1.372, 7.389, 13.422], [1.392, 11.462, 13.081], [3.882, 8.669, 8.028], [12.817, 13.444, 1.822]]}}, "structure_relaxed_by_dft": {"cubic_cell_side_angstrom": 13.932, "positions_angstrom": {"As": [[8.059, 11.893, 13.527], [2.633, 4.08, 10.414], [2.067, 12.497, 6.301], [7.725, 0.006, 12.022], [11.09, 1.07, 12.731], [5.449, 9.454, 0.113], [12.137, 4.492, 5.013], [6.154, 0.463, 2.572], [6.458, 2.887, 2.945], [9.78, 12.332, 7.52], [1.577, 0.983, 13.809], [3.268, 3.268, 8.199], [1.218, 12.385, 9.681], [9.216, 8.949, 6.133], [13.15, 7.902, 12.37], [13.483, 13.26, 11.208], [2.827, 11.17, 11.197], [13.361, 8.539, 8.66], [12.691, 0.54, 8.547], [8.789, 1.709, 13.52], [6.887, 10.755, 9.233], [13.484, 1.784, 1.11], [4.561, 5.473, 1.688], [7.401, 5.968, 3.987], [10.791, 5.75, 3.285], [5.058, 5.164, 4.151], [13.407, 2.934, 8.818], [1.12, 3.462, 6.975], [4.478, 0.682, 9.947], [6.904, 9.648, 3.405], [12.058, 11.254, 10.938], [9.298, 10.371, 3.998], [3.189, 3.449, 2.032], [7.82, 10.924, 6.806], [0.511, 2.244, 3.341], [13.052, 10.361, 5.559], [0.945, 2.26, 10.698], [2.144, 0.68, 9.177], [1.424, 6.139, 9.824], [0.06, 9.603, 10.796], [7.049, 7.982, 5.338], [8.92, 2.498, 3.411], [10.004, 13.424, 11.148], [13.11, 5.853, 10.938], [12.035, 2.244, 4.033], [0.641, 5.839, 7.456]], "Ge": [[5.664, 1.223, 6.22], [10.364, 1.09, 9.344], [3.87, 0.23, 3.428], [6.07, 8.377, 9.133], [11.198, 13.082, 0.32], [12.344, 0.643, 5.999], [2.911, 6.677, 6.922], [4.786, 9.262, 5.646], [8.379, 4.042, 5.315], [7.089, 5.846, 10.696], [1.726, 9.461, 0.528], [8.62, 3.397, 11.72], [12.547, 8.457, 2.772]], "Se": [[10.329, 4.587, 6.591], [6.371, 4.067, 0.892], [3.612, 12.012, 4.462], [0.292, 13.359, 4.916], [0.26, 10.108, 2.319], [10.664, 12.904, 5.327], [8.617, 0.482, 7.854], [8.517, 10.29, 10.732], [5.164, 13.468, 7.861], [11.985, 10.294, 7.756], [5.871, 11.766, 0.667], [8.861, 5.739, 12.276], [5.35, 7.366, 11.19], [2.797, 3.039, 13.642], [4.572, 5.165, 7.551], [3.504, 7.291, 4.613], [6.926, 3.115, 7.026], [10.336, 9.135, 2.212], [12.526, 6.339, 1.704], [2.544, 13.488, 1.598], [6.416, 3.568, 10.776], [12.805, 7.972, 5.085], [1.196, 4.538, 2.826], [11.42, 10.895, 13.263], [3.724, 9.224, 1.772], [10.243, 3.388, 9.97], [1.4, 10.122, 6.292], [11.676, 6.945, 9.377], [9.89, 4.071, 1.829], [3.589, 1.829, 5.188], [7.146, 0.053, 4.702], [7.1, 8.256, 1.46], [7.722, 6.723, 8.552], [4.541, 12.915, 11.594], [9.156, 12.914, 1.552], [1.342, 7.381, 13.408], [1.436, 11.44, 13.158], [3.799, 8.697, 8.01], [12.944, 13.49, 1.863]]}}, "run_times": ["melt and quench on a learned NEP in LAMMPS, and an anneal on PET-MAD-S 1.6, 6 runs (98 to 102 atoms): 1,071 to 1,461 s each on 4 vCPUs (AMD EPYC).", "r²SCAN+rVV10 relaxation in VASP, 6 runs (98 to 102 atoms): 463 to 906 s each on 16 vCPUs (AMD EPYC, Intel Xeon).", "r²SCAN response to a field in VASP, 3 runs (98 to 102 atoms): 1,564 to 6,024 s each on 16 vCPUs (AMD EPYC, Intel Xeon).", "r²SCAN+rVV10 force constants in VASP, 3 runs (98 to 102 atoms): 571 to 802 s each on 16 vCPUs (AMD EPYC).", "r²SCAN+rVV10 elastic constants in VASP, 6 runs (98 to 102 atoms): 562 to 952 s each on 16 vCPUs (AMD EPYC, Intel Xeon).", "HSE06 levels in VASP, 4 runs (98 to 102 atoms): 126 to 1,479 s each on 16 vCPUs (AMD EPYC, Intel Xeon).", "r²SCAN optical spectrum in VASP, 4 runs (98 to 102 atoms): 394 to 680 s each on 16 vCPUs (AMD EPYC, Intel Xeon).", "r²SCAN response to a field in VASP, with no result: 67 s on 16 vCPUs (Intel Xeon)."]}